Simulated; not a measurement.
{"step": "SiH2N(C(CH3)(NCH(CH3)2))(CH(CH3)2)* → SiHN(C(CH3)(NCH(CH3)2))(CH(CH3)2)* + H*", "face": "NiSi(010)", "about": "Part of a network of reactions for the thermal atomic layer deposition of NiSi on itself. The slab was cut from the crystal at rev-vdW-DF2's lattice (a = 5.156, b = 3.364, c = 5.600 Å), and is 6.7 Å thick, with its lowest 40% of atoms held and Ni and Si outermost. In rev-vdW-DF2 its surface energy is 16% above that of the lowest face that was tried, (111), at chemical potentials midway between those of the film's equilibria with its two neighbouring solids. In rev-vdW-DF2's tests of this slab with Cl, CO and an adatom, a finer k-mesh than the energies' moved an energy of adsorption by up to 0.01 eV (0.9%), a wider cell (where the site was the same) by 0.05 eV (3.9%), and more held layers by 0.03 eV (2.3%), where the percentages are of those energies' mean size. Large adsorbates in the wide cell also shift the top atoms sideways, by up to 0.5 Å, which those tests don't cover. ", "method": "Plane-wave PAW DFT in our DFT code. rev-vdW-DF2 made the structures and vibrations, from starts that learned potentials proposed, and r²SCAN+rVV10, optB88-vdW and RPBE are single points on those structures. optB88-vdW is close kin to rev-vdW-DF2, so their agreement shows little, and RPBE has no dispersion, so it binds large fragments too weakly. A star marks what is adsorbed. Each fragment is alone in its cell on a clean face, where a film that grows is crowded and rough. Energies are electronic, with no zero-point energy unless they say so. The slab is Ni60Si60, with its lowest 48 atoms held, in a cell of 1.73 nm² by 25 Å, with a dipole correction. Its k-mesh is 2×2 shifted for structures and 3×3 shifted for energies, which are extrapolated from a Gaussian smearing of 0.2 eV. Each energy had a search for lower electronic states. rev-vdW-DF2's also tested for a magnet, and the other methods have spin only where it found one. Wavenumbers are with the slab held still, so by the reduced mass the stretch of a bond to one of its atoms is too low, by up to about half where that atom is much the lighter. Reactants and products are each at their lowest found, and apart, from runs that aren't among those timed here. Atoms count as bonded within 1.22 times the sum of their covalent radii plus 0.1 Å, and hollows of different stacking aren't told apart.", "search": "The learned potential PET-MAD began 18 scans and 40 guesses with the bonds half made, and refined the lowest, which it also tried at 24 other places. Another learned potential climbed from 32 copies of the lowest tops. DFT tried 4 of the lowest paths, and a lower one may exist. Moves between sites and conformers are taken to be faster than the step. One calculator jumped between all these structures, which is the likely cause of any warning on its trajectory's energy.", "known_errors": ["Against 15 barriers of small molecules on Ru, Rh, Ir and NiAl, derived from measurements (three are those of functionals that match molecular beams, one of them RPBE), the mean absolute error was 0.41 eV (46% of the mean size) in rev-vdW-DF2, 0.50 (55%) in r²SCAN+rVV10, 0.35 (39%) in optB88-vdW and 0.16 (18%) in RPBE. On average rev-vdW-DF2 put the 7 from the gas 0.56 eV (77%) too low, the 5 splittings on the surface 0.29 eV (31%) too low and the 3 recombinations 0.28 eV (22%) too high. In rev-vdW-DF2, 29 differences between them of over 0.2 eV (0.87 on average) were 58% off, and 86% had the right sign. So rev-vdW-DF2 missed our pass mark (0.2 eV and 25%, with differences under 50% off and 85% right in sign). RPBE met it. Trends between faces are barely tested. No measured case had a halogen, a precursor or a large ligand, or was on Mo or a silicide.", "A random 162 steps were searched again on PET-MAD alone, about three times as hard and from another seed. In rev-vdW-DF2 its top was over 0.1 eV lower (about 14% of a typical barrier) in 24, and that much higher in 11. Only 10 of the lower ones were converged saddles that lead to the products, and those were at most 0.5 eV lower.", "As a test of the program alone, VASP made r²SCAN+rVV10 single points on the same structures for 1099 steps of smaller fragments without spin. Its barriers differed from our DFT code's by a mean 0.004 eV (0.6% of their mean size), and by at most 0.03."], "outcome": "The top is a saddle that was converged on DFT's forces, with a negative curvature along its mode. DFT relaxations from its two sides gave the structures before and after it. Those could stop at 0.05 eV/Å, so either may be a shelf and no true minimum.", "top_above_the_reactants_eV": {"rev-vdW-DF2": 0.41, "r²SCAN+rVV10": 0.44, "optB88-vdW": 0.42, "RPBE": 0.51, "range": "0.10 eV, 22% of their mean size (0.03 eV without RPBE)"}, "reaction_energy_eV": {"rev-vdW-DF2": -0.05, "r²SCAN+rVV10": -0.1, "optB88-vdW": -0.07, "RPBE": -0.03, "range": "0.07 eV, of values near zero (0.05 eV without RPBE)", "signs": "too near zero to tell"}, "rates": {"about": "By transition-state theory, at kT/h over the highest in free energy of the top and the two sides, with no tunnelling, diffusion or count of equivalent paths. Where two fragments meet, a constant is per site, and is to be multiplied by both coverages. The adsorbate's atoms vibrate harmonically on a rigid slab, with imaginary modes and those under 50 cm⁻¹ raised to that, which understates the entropy of what is loosely bound.", "°C": [200, 300, 400], "forward": {"rev-vdW-DF2_zero_point_change_to_the_top_eV": -0.07, "rev-vdW-DF2_prefactor_over_the_top_at_300_°C_per_s": "8.7e+12", "log10_rate_constant_per_s": {"rev-vdW-DF2": [9.3, 10.0, 10.5], "r²SCAN+rVV10": [8.9, 9.7, 10.2], "optB88-vdW": [9.2, 9.9, 10.4], "RPBE": [8.1, 9.0, 9.7], "range": [1.2, 1.0, 0.8], "range_without_RPBE": [0.4, 0.3, 0.3]}}, "backward": {"rev-vdW-DF2_zero_point_change_to_the_top_eV": -0.05, "rev-vdW-DF2_prefactor_over_the_top_at_300_°C_per_s": "7.4e+12", "log10_rate_constant_per_s": {"rev-vdW-DF2": [8.5, 9.3, 9.9], "r²SCAN+rVV10": [7.7, 8.6, 9.3], "optB88-vdW": [8.1, 9.0, 9.6], "RPBE": [7.6, 8.6, 9.2], "range": [0.9, 0.7, 0.7], "range_without_RPBE": [0.8, 0.7, 0.6]}}}, "in_rev-vdW-DF2": {"apart": {"SiH2N(C(CH3)(NCH(CH3)2))(CH(CH3)2)*": "C to 1 Si; N to 1 Si; Si to 2 Ni; H to 1 Ni", "SiHN(C(CH3)(NCH(CH3)2))(CH(CH3)2)*": "C to 1 Si; N to 1 Si; Si to 2 Ni", "H*": "H to 1 Si"}, "along_the_path": {"before": {"eV_against_the_top_on_the_structures_mesh": -0.14, "parting_Si18–H19_Å": 1.71, "bonded": "C to 1 Si; N to 1 Si; Si to 2 Ni; H to 1 Ni"}, "top": {"eV_against_the_top_on_the_structures_mesh": 0.0, "parting_Si18–H19_Å": 2.17, "bonded": "C to 1 Si; N to 1 Si; Si to 2 Ni; H to 1 Ni"}, "after": {"eV_against_the_top_on_the_structures_mesh": -0.14, "parting_Si18–H19_Å": 2.81, "bonded": "C to 1 Si; N to 1 Si; Si to 2 Ni; H to 2 Ni"}}, "at_the_top": {"bonds_to_the_slab_Å": {"C5–Si(s)": [2.04], "N6–Si(s)": [1.75], "Si18–Ni(s)": [2.23, 2.3], "H19–Ni(s)": [1.54]}, "own_bonds_Å": {"C1–C5": 1.53, "C5–N6": 1.49, "N6–C7": 1.49, "C7–C9": 1.53, "C7–C13": 1.53, "C5–N17": 1.48, "N17–Si18": 1.73, "Si18–H20": 1.49, "N17–C21": 1.49, "C21–C23": 1.53, "C21–C27": 1.53}, "bader_charge_e": -1.02, "bader_charges_e": {"C1": 0.01, "C5": 0.1, "N6": -1.36, "C7": 0.34, "C9": 0.01, "C13": 0.01, "N17": -1.39, "Si18": 1.78, "C21": 0.34, "C23": 0.02, "C27": 0.02}, "work_function_eV": {"clean": 5.02, "with_it": 4.19}, "d_band_centre_of_the_bonded_atoms_when_clean_eV": -1.77, "largest_move_of_a_slab_atom_Å": 0.41, "wavenumbers_cm-1": "511i 42 60 82 86 113 122 141 162 187 195 199 221 239 252 253 268 277 303 346 361 379 402 430 448 471 480 519 535 563 623 685 804 851 860 876 891 898 902 915 918 954 976 1031 1059 1079 1106 1110 1116 1135 1154 1173 1284 1298 1330 1337 1338 1348 1356 1357 1369 1413 1417 1420 1428 1433 1436 1439 1444 1446 1457 1669 2135 2897 2905 2915 2936 2951 2964 2967 2972 2985 2990 3002 3006 3008 3008 3010 3017 3031", "structure_Å": "C1 0.00 0.00 2.53; H2 -1.06 -0.18 2.76; H3 0.59 -0.15 3.45; H4 0.34 -0.78 1.82; C5 0.23 1.38 1.90; N6 1.69 1.56 1.67; C7 2.52 1.71 2.89; H8 1.82 1.70 3.74; C9 3.24 3.06 2.91; H10 2.52 3.89 2.81; H11 3.96 3.13 2.08; H12 3.80 3.19 3.85; C13 3.51 0.56 3.09; H14 3.00 -0.42 3.04; H15 4.29 0.57 2.31; H16 4.01 0.64 4.07; N17 -0.30 2.48 2.72; Si18 -0.83 3.90 1.88; H19 -2.70 2.99 1.24; H20 -1.37 4.80 2.95; C21 -0.65 2.27 4.16; H22 -0.19 1.33 4.46; C23 -2.17 2.14 4.35; H24 -2.59 1.36 3.70; H25 -2.40 1.87 5.40; H26 -2.68 3.08 4.12; C27 -0.07 3.36 5.06; H28 -0.54 4.34 4.88; H29 -0.24 3.10 6.12; H30 1.02 3.47 4.91; Si(s) -0.76 1.32 0.11; Si(s) 2.37 1.51 0.06; Ni(s) 0.16 4.85 0.04; Ni(s) -1.91 3.44 -0.01"}}, "notes": ["Whatever has over nine atoms other than H is in a wider cell than the rest. Each energy is taken against its own cell's clean slab."], "run_times": ["a search for a fragment's poses with the learned potential PET-MAD (150 atoms): 1,925 s on 16 vCPUs (Intel Xeon).", "a search for a step's saddles with the learned potential PET-MAD (150 atoms): 1,340 s on 16 vCPUs (Intel Xeon).", "rev-vdW-DF2 search for a saddle and its ends in our DFT code, with the learned potential PET-MAD choosing the steps, 2 runs (150 atoms): 630 to 1,459 s each on 16 vCPUs (AMD EPYC).", "rev-vdW-DF2 relaxation of a slab in our DFT code (120 atoms): 128 s on 16 vCPUs (Intel Xeon).", "rev-vdW-DF2 single point on a slab in our DFT code, with a search for lower electronic states, 3 runs (120 to 150 atoms): 95 to 746 s each on 16 vCPUs (AMD EPYC, Intel Xeon).", "r²SCAN+rVV10 single point on a slab in our DFT code, with a search for lower electronic states, 2 runs (120 to 150 atoms): 254 to 472 s each on 16 vCPUs (AMD EPYC, Intel Xeon).", "optB88-vdW single point on a slab in our DFT code, with a search for lower electronic states, 2 runs (120 to 150 atoms): 124 to 132 s each on 16 vCPUs (AMD EPYC, Intel Xeon).", "RPBE single point on a slab in our DFT code, with a search for lower electronic states, 2 runs (120 to 150 atoms): 74 to 119 s each on 16 vCPUs (AMD EPYC, Intel Xeon).", "searches for saddles and their ends with a learned potential, and not DFT (150 atoms): 27 s on one shared H100.", "rev-vdW-DF2 force constants of an adsorbate by finite differences in our DFT code, 5 runs (150 atoms): 1,025 to 1,403 s each on 16 vCPUs (AMD EPYC, Intel Xeon)."]}